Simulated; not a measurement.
{"material": "amorphous Hf₄₄Zr₄₀Y₁₆ oxide", "nominal_atomic_percent": {"Hf": 15.07, "O": 65.75, "Y": 5.48, "Zr": 13.7}, "how_its_cells_were_made": "The learned potential PET-MAD-S 1.6 cooled 6 melts of about 101 atoms (starting temperature 4300 to 4400 K) at 95 to 290 K/ps, with its pressure corrected to DFT's, to 45% of their starting temperature, and then to 300 K in a few ps. VASP, in r²SCAN+rVV10 without spin, then relaxed each glass's atoms and volume at 0 K. Springs kept the hot anions from pairing. So fast a quench leaves more disorder than a real glass has, and the composition may really crystallise or unmix.", "cell": "Number 4 of 6. One cell's values scatter about the glass's.", "atoms_in_the_cell": {"Hf": 15, "O": 65, "Y": 6, "Zr": 13}, "structure": {"method": "A learned potential's quench, last relaxed in r²SCAN+rVV10 by our DFT code.", "cubic_cell_side_angstrom": 10.751, "positions_angstrom": {"Hf": [[8.17, 0.76, 9.61], [6.97, 4.98, 5.97], [9.3, 3.5, 0.85], [10.74, 4.68, 4.11], [3.57, 5.03, 4.69], [1.63, 7.26, 7.48], [9.21, 6.29, 8.82], [2.81, 3.52, 7.94], [6.28, 6.97, 2.97], [9.96, 10.75, 6.51], [6.16, 10.2, 1.03], [0.12, 9.08, 9.91], [3.78, 8.97, 9.51], [4.42, 7.84, 5.65], [7.29, 9.7, 4.64]], "O": [[4.08, 1.09, 5.75], [4.22, 10.45, 0.12], [7.22, 6.7, 9.03], [3.1, 9.29, 5.15], [8.53, 9.25, 6.3], [0.72, 3.93, 5.91], [4.43, 0.07, 8.35], [5.84, 9.1, 6.54], [8.24, 10.15, 0.22], [6.51, 0.7, 5.08], [7.62, 6.89, 1.3], [5.21, 5.76, 1.41], [2.43, 6.71, 5.56], [10.18, 0.09, 8.62], [9.38, 2.32, 9.89], [6.0, 8.86, 9.68], [6.59, 2.36, 3.12], [0.36, 0.03, 0.35], [4.72, 2.82, 0.92], [4.72, 2.69, 8.24], [2.34, 5.51, 8.18], [9.88, 5.33, 10.43], [10.66, 2.65, 3.88], [0.63, 3.57, 8.6], [0.64, 3.34, 0.53], [2.93, 3.75, 9.97], [8.3, 7.74, 3.69], [10.25, 8.33, 1.03], [10.46, 6.12, 7.18], [2.23, 1.58, 8.44], [8.97, 4.56, 5.25], [0.07, 6.83, 3.87], [7.57, 6.89, 6.58], [0.63, 7.06, 9.37], [4.24, 6.59, 3.54], [0.73, 10.03, 3.23], [2.7, 1.63, 3.23], [1.74, 9.27, 8.61], [1.01, 0.74, 5.96], [4.38, 3.67, 3.41], [7.4, 10.09, 2.65], [9.02, 1.93, 2.01], [9.28, 1.9, 6.54], [5.05, 5.8, 5.99], [4.13, 7.03, 10.13], [6.34, 1.13, 10.42], [5.41, 8.28, 1.44], [6.76, 5.21, 3.83], [5.79, 8.42, 4.22], [6.53, 3.05, 6.13], [7.31, 0.18, 7.91], [7.44, 4.12, 0.6], [9.2, 8.36, 8.82], [0.47, 8.71, 6.18], [2.38, 8.66, 0.25], [4.82, 0.13, 2.52], [8.31, 4.65, 7.84], [2.1, 5.64, 1.08], [9.15, 0.1, 4.51], [2.69, 8.4, 2.71], [1.91, 4.38, 3.61], [9.69, 4.9, 2.38], [3.58, 8.11, 7.55], [3.14, 3.46, 5.92], [2.46, 1.49, 0.38]], "Y": [[8.38, 2.18, 4.34], [9.58, 10.56, 2.13], [2.68, 3.39, 1.63], [9.44, 7.34, 5.63], [2.52, 10.45, 1.75], [2.73, 10.51, 6.97]], "Zr": [[5.7, 1.27, 7.0], [1.26, 5.13, 10.05], [9.44, 6.93, 2.11], [4.85, 1.56, 3.84], [4.26, 1.65, 10.02], [7.19, 8.6, 7.9], [1.47, 8.52, 4.24], [0.78, 1.72, 9.91], [3.41, 7.11, 1.42], [1.64, 2.28, 4.82], [6.11, 6.93, 10.61], [6.04, 3.89, 1.96], [9.91, 3.7, 7.15]]}}, "density": {"method": "The volume that VASP's r²SCAN+rVV10 gave after the learned potential's quench.", "known_error": "It was 4% from the measured density (root mean square) in 45 oxide glasses and dense films.", "g_per_cm3": 7.26}, "thermal_conductivity": {"method": "Calculated by the harmonic theory of Allen and Feldman, in r²SCAN+rVV10 without spin, by our plane-wave PAW DFT code. That relaxed the cell's atoms again at its volume, to 0.003 eV/Å, and found its force constants by perturbation theory, at 500 eV and Γ. They were interpolated to 4×4×4 wavevectors, with the long-ranged forces of the Born charges. A mode's diffusivity sums its couplings to the others by the heat flux, and we gave that sum's delta function a Gaussian's standard deviation of 1.1 meV, which is four spacings of the lower half of the modes. The modes have Bose–Einstein statistics, and the structure is frozen at every temperature. Anharmonicity, the long free paths of sound waves, any electrons' heat and a film's interfaces are left out.", "known_error": "It usually reads low, and it failed its check on films. For about 55 bulk oxide glasses at room temperature, it gave a median 0.8 of the measured value, and 0.65 to 1.1 for eight in ten. About a quarter of those were measured as diffusivities, which we multiplied by our own heat capacities. For 19 oxide and nitride films the median was 0.8 too, but that range was 0.5 to 1.6, and it predicted the changes between one laboratory's films no better than assuming none. In–Zn and In–Ga–Zn oxides read 0.45 to 0.75, and no oxide of Hf or Zr could be checked. Other temperatures are nearly unchecked, and the cold values can be much lower still, as Si₃N₄'s was at 100 K.", "at_300_k_w_per_m_k": 0.896, "along_x_y_and_z_at_300_k_w_per_m_k": [0.916, 0.86, 0.911], "by_temperature_w_per_m_k": {"100 K": 0.425, "150 K": 0.607, "200 K": 0.739, "250 K": 0.831, "300 K": 0.896, "400 K": 0.975, "500 K": 1.02, "600 K": 1.04}}, "dielectric_response": {"method": "Perturbation theory in r²SCAN+rVV10 by our DFT code, on a shifted 2×2×2 mesh, with the ions' part from the harmonic modes at Γ. One soft mode can dominate that part in a cell.", "known_error": "These weren't themselves checked against measurements. In 356 oxide cells both constants were a median 2% above those of a method in VASP, whose static constant erred by about 25% against measured oxides. That one was 1.6 to 1.8 times too high for five of nine films with much La or Zr, and only 0.4 to 0.6 of the four highest measured constants, those of Nb₂O₅, SrTa₂O₆, LaLuO₃ and a bismuth borate.", "electronic_dielectric_constant": 4.45, "static_dielectric_constant": 22.1, "mean_born_charges_e": {"Hf": 5.04, "O": -2.53, "Y": 3.92, "Zr": 5.02}}, "notes_on_the_results": {"remarks": ["1 of the 6 melts showed Bragg peaks at first, and ended amorphous only when cooled again, faster."]}, "run_times": ["r²SCAN+rVV10 relaxation, perturbation theory with a field and Allen–Feldman sums in our DFT code (99 atoms): 698 s on 16 vCPUs (AMD EPYC)."]}